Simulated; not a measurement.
{"formula": "Ta3Ru4Zn", "space_group": "P4/mmm", "property": "orbital make-up of the electronic states", "method": {"name": "r²SCAN, with Löwdin's projections of the states", "program": "our DFT code", "known_error": "In our tests on 61 crystals, our DFT code and VASP agreed within 0.05 eV on a centre and 1 point on a share nine times in ten, but another choice of orbitals often changes a share by 10 to 60% of itself, and typically moves a centre by 0.1 eV, or by 0.3 for an early metal's d and 0.7 for a metal's p."}, "notes": ["Our DFT code projects the states on free atoms' orbitals, made orthogonal by Löwdin's method, and our own script averages over energy, so counts and shares are approximate.", "A shell's centre is the mean energy of the middle 80% of its filled states, over all its element's atoms, and its marks are the means around their 10% and 90% points. Its count includes its share of the bonds, so a formally empty shell has one too.", "In our tests against measurement (in arXiv:1505.05245 and arXiv:2007.11150), r²SCAN put the d states of Zn and Cd 1.6 to 3.2 eV too high.", "Energies are from the Fermi level, and states are counted down to −12 eV, or −17 for Ta 5d and Zn 3d. A shell may have gaps between its marks, so its centre is a mean and needn't be a level. Weight in a distant band can pull a mark far out, and the centre too.", "Densities of states are of both spins, and are converged to about 5%, except beside narrow peaks and in dips. Those at the Fermi level are averaged over about 0.1 eV, so beside a steep edge they take in its tail.", "The rest of the states lies in shells that aren't named, such as most elements' outer s, or in no orbital, as between the atoms. Most metals' empty p shells aren't projected on, so their neighbours' counts and shares take in part of that weight.", "These states are calculated without spin–orbit coupling, which would split Ta 5d."], "structure": {"cell": {"a": 4.406, "c": 6.211}, "sites": [["Ta", "1a", 0, 0, 0], ["Ta", "1b", 0, 0, 0.5], ["Ta", "1c", 0.5, 0.5, 0], ["Ru", "4i", 0, 0.5, 0.2515], ["Zn", "1d", 0.5, 0.5, 0.5]], "relaxed_in": "r²SCAN", "starting_structure": "a guess, made by putting other elements into another crystal's structure, and relaxing or resizing it with learned potentials"}, "values": {"filled_shells": {"Ta 5d": {"electrons_per_atom": 3.8, "centre_eV": -3.87, "lower_mark_eV": -5.9, "upper_mark_eV": -1.4}, "Ru 4d": {"electrons_per_atom": 7.4, "centre_eV": -3.56, "lower_mark_eV": -5.7, "upper_mark_eV": -1.8}, "Zn 3d": {"electrons_per_atom": 10.0, "centre_eV": -7.63, "lower_mark_eV": -7.7, "upper_mark_eV": -6.8}}, "states_at_the_fermi_level_per_eV_per_atom": 0.46, "mean_states_per_eV_per_atom_in_ranges_from_the_fermi_level": {"−1.5 to 0 eV": 0.28, "−0.3 to 0 eV": 0.23, "0 to 0.3 eV": 0.88, "0 to 1.5 eV": 1.15}, "shares_at_the_fermi_level_percent": {"Ru 4d": 52, "Ta 5d": 43, "the rest": 5}, "states_at_the_fermi_level_per_eV_per_atom_of_its_element": {"Ta 5d": 0.53, "Ru 4d": 0.48, "Zn 3d": 0.005}}, "ground_state": {"method": "r²SCAN", "program": "our DFT code", "energy_above_hull_meV_per_atom": 0, "magnetic_order": "none"}, "notes_on_the_results": {"notes": ["Within 1.5 eV of the Fermi level the density of states, per eV and atom and averaged over about 0.1 eV, is highest (1.44) at +0.85 eV. Within 1.5 eV of the Fermi level it is lowest (0.14) at −0.75 eV."]}, "run_times": {"this_property": ["Our DFT code, r²SCAN single point with density of states (8 atoms, 384 k-points, 2,475-point k-mesh for the density of states): 12 s on 16 vCPUs (AMD EPYC)."]}}